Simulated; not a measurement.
{"formula": "Zr2Ir5Sn", "space_group": "Pbam", "property": "Mössbauer parameters", "of": {"nucleus": "119Sn"}, "method": {"name": "r²SCAN", "program": "dft", "known_error": "In our tests its isomer shifts missed 27 measured ones by 0.12 mm/s on average, and its splittings were typically a quarter off, and too large for tin(II)."}, "notes": ["The parameters are for atoms at rest. Velocities are for the γ ray of 23.87 keV. The splitting has the sign of eQVzz, for the excited level's tabulated quadrupole moment Q of −132 mb (Stone, IAEA, INDC(NDS)-0833, 2021).", "The isomer shift is against CaSnO₃ or SnO₂, from the density at the nucleus by a straight line that is fitted to the measured shifts of 27 sites. How well it ranks similar crystals hasn't been tested.", "Spin–orbit coupling is left out, which can move the gradients at and beside Ir and Sn. In our tests it moved some heavy elements' by next to nothing, and Bi's in Bi₂Se₃ by over half."], "structure": {"cell": {"a": 5.651, "b": 11.225, "c": 4.102}, "sites": [["Zr", "4g", 0.2012, 0.138, 0], ["Ir", "2b", 0, 0, 0.5], ["Ir", "4g", 0.2205, 0.3799, 0], ["Ir", "4h", 0.0387, 0.7517, 0.5], ["Sn", "2d", 0, 0.5, 0.5]], "relaxed_in": "r²SCAN", "starting_structure": "a guess, made by putting other elements into another crystal's structure, and relaxing or resizing it with learned potentials"}, "values": {"sites": {"Sn": {"isomer_shift_mm_per_s": 1.23, "quadrupole_splitting_mm_per_s": 0.46, "Vzz_1e21_V_per_m2": -5.13, "asymmetry": 0.71, "Vzz_axis": "along c"}}}, "ground_state": {"method": "r²SCAN", "program": "dft", "energy_above_hull_meV_per_atom": 0, "magnetic_order": "none"}, "notes_on_the_results": {"notes": ["By Löwdin's projections, Sn's valence shell holds 1.30 s and 3.00 p electrons, of which the p orbital along the axis of Vzz holds 1.03 electrons, and the two across it 0.98 each on average. These counts move charge from anions to cations, so they compare only between sites with like neighbours, and to about 0.03 electron. In our tests an imbalance of under 0.2 electron followed the gradient poorly. In a few test crystals an s electron was worth about +3.6 mm/s of shift, and a p electron −0.4."]}, "run_times": {"this_property": ["r²SCAN single point with electric field gradients, 2 runs (16 atoms): 24 s (378 k-points) and 25 s (704 k-points) on 16 vCPUs.", "r²SCAN single point (16 atoms, 378 k-points): 23 s on 16 vCPUs (AMD EPYC).", "Together these used 19 vCPU-minutes."]}}